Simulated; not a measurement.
{"property": "core-level binding energies and their shifts (XPS)", "surface": "α-cristobalite SiO₂(101) with 4.9 single silanols per nm²", "species": "Mo(NMe2)4 (tetrakis(dimethylamido)molybdenum), adsorbed whole. No atom of it is within bonding distance of the surface. It accepts 1 hydrogen bond.", "structure_from": "r²SCAN+rVV10 in our DFT code relaxed it, after a search with a learned potential. It's the lowest structure found in which the adsorbate stays whole, and its reactions, which may lead lower, weren't searched for. In that functional it lies at -0.95 eV from the clean slab and the free adsorbate.", "series": ["Core levels after adsorption of compounds of Mo on α-cristobalite SiO₂(101) with 4.9 single silanols per nm², changing the ligands", "Core levels after adsorption of the compounds M(NMe2)4 on α-cristobalite SiO₂(101) with 4.9 single silanols per nm², changing the central atom M", "Core levels after adsorption of Mo(NMe2)4 on hydroxylated crystalline oxides, changing the oxide", "Core levels after adsorption of Mo(NMe2)4 on the metals, nitrides and oxides that meet in selective deposition, changing the surface"], "slab": "The slab was cut from the bulk crystal, with two sheets of tetrahedra. Its lowest layers are held at the bulk's places, and their cut bonds are capped with H. Its top was annealed with the learned potential PET-MAD-S 1.6, and r²SCAN+rVV10 then chose among several forms. Here its cell has 64 O, 32 Si, 40 H, Mo, 8 C and 4 N in all, on 1.63 nm², which makes 0.61 of the added species per nm².", "definition": "A binding energy is the energy that takes one electron out of that atom's core shell, with the other electrons relaxed and the nuclei held, as in the main line of an X-ray photoelectron spectrum (XPS). It counts from the clean face's vacuum level, with the substrate's own lines held where they are on the clean face, as spectra are aligned in practice. A measured spectrum counts from the sample's Fermi level, and so lies several eV lower, so it's the distances between the lines here, the substrate's included, that compare with one. A shift is this line less the other, so that a positive one is a higher binding energy. Its initial-state part is the change in the depth of the shell's Kohn–Sham level without a hole, and its final-state part is the rest, which is negative where the hole is better screened. Satellites, multiplets and vibrations are left out.", "method": "Plane-wave PAW DFT in VASP 6.6.1, in r²SCAN, HSE06 and PBEsol, all on that one structure, with a cutoff of 450 eV, real-space projectors, Gaussian smearing of 0.05 eV, the Γ point, and the Coulomb kernel cut off across the vacuum. The PAW files are O, Si_GW, H, Mo_sv, C and N_GW. Each energy is the difference of two self-consistent total energies, with and without the hole (ΔSCF). The hole is spherical and has no spin, and the rest of the core is frozen. The runs have no spin. The electron leaves the slab. Our own classical correction turns the thin slab, with a hole in every cell, into a thick solid with one hole. It treats the hole as a charge in a layered dielectric (after Komsa and Pasquarello, Phys. Rev. Lett. 110, 095505, 2013), whose permittivity is the slab's own answer to a field in r²SCAN. With a hole the bands' fillings are held, with few or no empty bands, so VASP's warnings of too few bands and of their order are expected. The energy is minimised until a step gains under 3 meV, or for at most 16 steps (twice, if those still gain over 30), in PBEsol from the ground state's orbitals, and then in each other functional from the last one's. That aims at the state which grows out of the ground state, though where the hole pulls an empty level down, electrons can drift into it. Charges are Bader's, from critic2, and count the hole's own. They're only a rough guide to a shift, since a hole makes its atom's basin swell, and the border between two atoms of one element moves easily. So a species' gain of Bader electrons overstates what the hole draws from the slab, most of all where its atom is bonded to the surface. A bond here is a distance within about 0.4 Å of the sum of two covalent radii.", "scale": "", "known_errors": "Our lab check was on OH, water and small molecules on oxides, half of them on TiO₂. r²SCAN missed 14 measured shifts between two lines of one element in one sample by 0.30 eV on average, or 11% of their mean size (HSE06 by 0.31 eV and PBEsol by 0.29 eV), and by 1.1 at most, and had the right sign in 14 of the 14 of 0.2 eV or more. It missed 4 distances between lines of unlike elements by 0.34 eV on average, or 0.16% (HSE06 by 0.26 eV and PBEsol by 0.53 eV), and by 0.5 at most. That met our own marks. It had no case like this one, with such a species on this sort of substrate, so these values' errors may be larger. A transition metal's own line in a compound is less sure: r²SCAN missed 6 measured shifts of Ti, Cr, Fe and Co between gases by 0.45 eV on average, or 18% (HSE06 by 0.30 eV). The scale of Mo is set in a metallic crystal, and carries over to other materials less well. On such scales r²SCAN's binding energies of gases were off from measurements by -0.1 to +0.1 eV for Sn, -1.2 to -0.3 eV for Ti, -1.1 to -0.3 eV for Cr, +0.3 to +0.4 eV for Fe and +0.2 to +0.9 eV for Co (at most 0.3%), and no other element was tested. A distance between such a line and another element's has that error too, and shifts between like compounds should be surer. On the molecules by which we chose the PAW files, r²SCAN's shifts differed on average from those of all-electron PySCF, whose whole core relaxes, by 0.17 eV for Mo (3%; 4 molecules; 0.04 eV in the final-state part alone), 0.04 eV for N (1%; 8 molecules; 0.02 eV in the final-state part alone), 0.05 eV for C (1%; 10 molecules; 0.03 eV in the final-state part alone), 0.03 eV for O (2%; 8 molecules; 0.05 eV in the final-state part alone) and 0.18 eV for Si (7%; 6 molecules; 0.11 eV in the final-state part alone). In tests on a few insulators and semiconductors, a line moved by 0.03 eV on average and 0.16 at most with the holes twice as far apart, at the same coverage (21 holes, in PBEsol); by 0.03 eV on average and 0.10 at most with a thicker slab (9 holes, in PBEsol); by 0.01 eV on average and 0.08 at most with a finer k-mesh (15 holes, in PBEsol); by 0.03 eV on average and 0.13 at most with a cutoff of 600 eV and exact projectors (9 holes, in r²SCAN). Between our thin slabs of one compound, the distance of the substrate's own lines from each other varies by up to about 0.4 eV (0.7 in SrTiO₃). No shift of a surface species from a free molecule was checked against measurements, and such a one also has the error of the face's vacuum level. The lines are for this coverage, and include the field of the species in the other cells. In three PBEsol tests outside metals, a quarter of the coverage moved a line by 0.14 to 0.37 eV, or 14 to 27% of the species' change to the vacuum level. A line also depends on its structure: bonds 0.02 Å shorter moved one molecule's Hf 4f by 0.22 eV.", "substrate": {"about": "Its own lines are of a hole on one atom near the clean slab's middle, which is only 4 Å under its outermost atoms, moved by their initial-state shifts to the mean of that element's atoms there.", "binding_energy_eV": {"Si 2p3/2": {"r²SCAN": 108.64, "HSE06": 108.69, "PBEsol": 108.4}, "O 1s": {"r²SCAN": 537.97, "HSE06": 537.95, "PBEsol": 537.94}}, "electronic_permittivity_in_the_slab's_middle_in_r²SCAN": 2.2, "change_of_the_vacuum_level_from_the_clean_face's_in_r²SCAN_eV": -0.58}, "lines": [{"line": "Mo 3d5/2", "atom": "Mo1", "which_is": "Mo in Mo(NMe2)4 (which has no bond to the surface), bonded to 4 N", "atoms_like_it_with_itself": 1, "bond_lengths_ang": {"N": [1.92, 1.93, 1.93, 1.99]}, "height_over_the_clean_face's_outermost_heavy_atom_ang": 3.2, "binding_energy_eV": {"r²SCAN": 233.72, "HSE06": 234.25, "PBEsol": 233.47}, "shifts": [{"from": "free Mo(NMe2)4's Mo bonded to 4 N", "eV": {"r²SCAN": 0.22, "HSE06": 0.22, "PBEsol": 0.19}, "initial-state_part_in_r²SCAN_eV": 0.76, "final-state_part_in_r²SCAN_eV": -0.54}], "in_r²SCAN": {"bader_charge_without_and_with_the_hole_e": [1.81, 1.59], "species'_gain_of_bader_electrons_with_the_hole": 0.07, "correction_for_the_hole's_images_already_included_eV": 2.39}}, {"line": "N 1s", "atom": "N2", "which_is": "N in Mo(NMe2)4 (which has no bond to the surface), bonded to 2 C and Mo", "atoms_like_it_with_itself": 4, "bond_lengths_ang": {"C": [1.45, 1.45], "Mo": [1.93]}, "height_over_the_clean_face's_outermost_heavy_atom_ang": 2.6, "binding_energy_eV": {"r²SCAN": 403.15, "HSE06": 403.18, "PBEsol": 403.31}, "shifts": [{"from": "free Mo(NMe2)4's N bonded to 2 C and Mo", "eV": {"r²SCAN": 0.08, "HSE06": 0.04, "PBEsol": 0.05}, "initial-state_part_in_r²SCAN_eV": 0.67, "final-state_part_in_r²SCAN_eV": -0.59}], "in_r²SCAN": {"bader_charge_without_and_with_the_hole_e": [-1.17, -1.16], "species'_gain_of_bader_electrons_with_the_hole": 0.06, "range_of_the_like_atoms'_initial-state_shifts_from_this_one_eV": [-0.01, 0.24], "correction_for_the_hole's_images_already_included_eV": 2.36}}, {"line": "C 1s", "atom": "C3", "which_is": "C in Mo(NMe2)4 (which has no bond to the surface), bonded to 3 H and N", "atoms_like_it_with_itself": 8, "bond_lengths_ang": {"H": [1.09, 1.1, 1.1], "N": [1.45]}, "height_over_the_clean_face's_outermost_heavy_atom_ang": 3.4, "binding_energy_eV": {"r²SCAN": 290.66, "HSE06": 290.72, "PBEsol": 290.6}, "shifts": [{"from": "free Mo(NMe2)4's C bonded to 3 H and N", "eV": {"r²SCAN": 0.09, "HSE06": 0.08, "PBEsol": 0.06}, "initial-state_part_in_r²SCAN_eV": 0.58, "final-state_part_in_r²SCAN_eV": -0.49}], "in_r²SCAN": {"bader_charge_without_and_with_the_hole_e": [0.33, -0.78], "species'_gain_of_bader_electrons_with_the_hole": 0.05, "range_of_the_like_atoms'_initial-state_shifts_from_this_one_eV": [-0.15, 0.17], "correction_for_the_hole's_images_already_included_eV": 2.39}}], "agreement_of_the_functionals": {"shifts_whose_sign_they_agree_on": 1, "shifts_whose_sign_they_disagree_on": 0, "other_shifts_within_0.1_eV_of_zero_in_one_or_more": 2, "their_mean_span": "0.04 eV, or 28% of the shifts' mean size"}, "structure": {"about": "In Å, with z along the outward normal. The atoms with lines are numbered, and the rest of the species and the slab's nearest atoms follow.", "cell_ang": [[12.857, 0.0, 0.0], [-2.052, 12.692, 0.0], [0.0, 0.0, 26.0]], "atoms": ["Mo1 0.00 0.00 0.00", "N2 -0.95 -1.56 -0.61", "C3 -1.86 -2.35 0.21", "C 2.40 1.53 -0.76", "N 1.62 0.34 -1.10", "C 2.50 -0.80 -1.38", "H 3.06 1.82 -1.59", "H 3.04 1.36 0.12", "H 1.73 2.36 -0.54", "H 1.91 -1.71 -1.53", "H 3.21 -0.98 -0.56", "H 3.08 -0.64 -2.30", "C 0.93 0.69 2.75", "N 0.65 -0.35 1.78", "C 1.11 -1.65 2.23", "H 0.63 1.66 2.36", "H 2.00 0.74 3.00", "H 0.39 0.51 3.69", "H 0.58 -1.95 3.15", "H 0.91 -2.41 1.47", "H 2.18 -1.65 2.46", "C -1.14 -1.84 -2.03", "H -2.17 -1.65 -2.34", "H -0.48 -1.22 -2.64", "H -0.91 -2.89 -2.24", "H -2.91 -2.17 -0.06", "H -1.72 -2.10 1.26", "H -1.66 -3.42 0.08", "C -1.58 2.21 -1.21", "N -1.22 1.50 0.00", "C -2.18 1.75 1.07", "H -0.89 1.95 -2.03", "H -1.52 3.29 -1.06", "H -2.60 1.98 -1.55", "H -1.92 1.17 1.95", "H -3.20 1.50 0.77", "H -2.18 2.82 1.35", "H 1.21 0.78 -2.61", "H -7.99 0.30 -3.13", "H -1.41 4.25 -3.21", "O -7.97 1.27 -3.14", "O -0.81 -5.17 -3.21", "H -4.27 -2.86 -3.12", "O -4.56 -1.94 -3.20", "O 1.14 1.21 -3.54", "O -2.94 -0.18 -4.50", "O -7.76 -2.05 -3.51", "H 1.14 3.43 -3.15", "O -2.32 4.30 -3.55", "Si -0.47 -4.40 -4.61", "O 0.79 -3.40 -4.51", "O 1.89 -0.99 -4.93", "O -0.44 -0.05 -5.32", "O -1.79 -3.53 -4.96", "Si -4.21 -1.19 -4.60", "O -1.77 2.15 -5.05", "Si 1.06 0.40 -4.93", "O 0.89 4.37 -3.19", "H -0.53 -6.09 -3.15", "H -6.85 -2.06 -3.19", "H -3.13 -5.27 -3.19"]}, "run_times": ["the ground state of a slab in VASP, in PBEsol and then r²SCAN and then HSE06, with its answer to a field (149 atoms): 2,140 s on 16 vCPUs (Intel Xeon).", "a core hole of a slab in VASP, in PBEsol and then r²SCAN and then HSE06, 3 runs (149 atoms): 906 to 1,285 s each on 16 vCPUs (AMD EPYC)."]}